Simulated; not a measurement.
{"formula": "MgAgSb", "space_group": "Pnma", "property": "optical response and colour of a metal", "method": {"name": "r²SCAN", "program": "dft", "known_error": "In our tests on 21 metals, its reflectance near 633 nm missed the measured one by 4 percentage points in the median, but by 19 to 28 in copper, TiN and AuAl₂, and in an earlier test by 38 in VN."}, "notes": ["The spectrum is that of independent particles, without local fields or spin–orbit coupling. The free electrons' damping isn't calculated, but taken as 0.1 eV. The transitions between bands are smeared by 0.1 eV, and their lifetimes, which would smooth peaks and dips, are left out.", "A reflectance is a flat surface's at normal incidence, and the colour is that of its mirror reflection in daylight. They and ε are means over polarisations. The film is free-standing and has that mean ε, and the sunlight is AM1.5G. The sphere is far smaller than the wavelength, and a value for a range is a mean over photon energy.", "r²SCAN puts the filled d bands of Ag too high, so any transitions from them begin too low, in a true metal by some tenths of an eV.", "The lowest plasmon is taken as the first energy at which ε₁ rises through zero with an ε₂ under 2, or under 5 if that zero is sharp. The strongest peak of energy loss can lie far higher. Over 8 eV ε₁ often grazes zero, so the plasmon can be many eV wide, and another zero could have counted. Its energy hasn't been tested against measurement."], "caution": "The crystal's structure or ground state is in some doubt; see the notes after the results.", "structure": {"cell": {"a": 7.605, "b": 4.408, "c": 8.027}, "sites": [["Mg", "4c", 0.0457, 0.25, 0.2073], ["Ag", "4c", 0.1015, 0.25, 0.5677], ["Sb", "4c", 0.2243, 0.25, 0.8963]], "relaxed_in": "r²SCAN", "starting_structure": "a calculated one from the Open Quantum Materials Database"}, "values": {"unscreened_plasma_energy_of_free_electrons_eV": 1.83, "least_unscreened_plasma_energy_over_polarisations_eV": 1.51, "polarisation_of_plasmon_and_onset": "along b", "lowest_plasmon_eV": 13.48, "interband_onset_eV": 0.3, "reflectance_percent": {"450 nm": 55, "550 nm": 53, "633 nm": 52, "650 nm": 51}, "permittivity_at_633_nm": {"ε1": 25, "ε2": 22}, "interband_ε2": {"0.5 eV": 1.6, "0.75 eV": 2.6, "1 eV": 4.3, "1.25 eV": 5.4, "1.5 eV": 7.7, "2 eV": 23, "3 eV": 22, "5 eV": 7.1}, "colour_CIELAB": {"L*": 78, "a*": -1, "b*": -2, "C*": 2}, "sunlight_absorbed_by_an_opaque_piece_percent": 53, "daylight_through_a_10_nm_film_percent": 15, "width_of_hyperbolic_range_eV": 0.06, "absorption_of_a_small_sphere_in_water_um2_per_um3": {"400 to 700 nm": 7.7, "700 to 1350 nm": 1.4}, "mean_interband_ε2_from_800_to_2500_nm": 4.3}, "ground_state": {"method": "r²SCAN", "program": "dft", "energy_above_hull_meV_per_atom": 46, "magnetic_order": "none"}, "notes_on_the_results": {"notes": ["The free electrons' plasma energy is 1.83 eV (1.5 along a, 2.3 along b and 1.5 along c). The plasmon is given for light polarised along b, where the crystal conducts best. That polarisation's ε₁ first rises through zero at 0.53 eV, but with an ε₂ of 4.8 that is too damped to count as a plasmon. With such a loss a zero counts only if its width is under a fifth of its energy, and this one's width is 0.14 eV, which depends on the assumed damping. The lowest zero that is sharp, or has little loss, is the plasmon at 13.48 eV.", "Up to 8 eV, the mean ε₂ of the transitions between bands has a local peak of 28 at 2.5 eV. For light polarised along b, the ε₂ of the transitions between bands first reaches 1 at 0.30 eV. A clear window, in which it stays under 1 just above the plasmon, is looked for only where the plasmon lies under 5 eV.", "At 633 nm, depending on the polarisation, it reflects 57% along a, 48% along b and 50% along c, a contrast of 9 points.", "The absorption of a small sphere of it in water has no strong, clear peak between 0.5 and 5 eV, but rises to 67 μm² per μm³ by 5 eV. The sphere's plasmon needs ε₁ near −3.5 and a small ε₂.", "From 0.38 eV to 0.44 eV the crystal is hyperbolic: ε₁ is negative for one polarisation and positive for another, and in both larger in size than ε₂. The loss matters least at 0.40 eV, where ε is 9.0 + 6.3i along a, −13 + 9.2i along b and 6.5 + 4.5i along c. Its lower end is set by the positive ε₁, and just beyond it ε is 7.1 + 7.2i along a. Its upper end is set by the negative ε₁, and just beyond it ε is −6.9 + 7.0i along b.", "The remaining notes are on the crystal's structure and ground state.", "Another structure of this formula, one from the Materials Project in space group F-43m, lies 27 meV per atom below the crystal.", "Another structure of this formula, a measured one (COD 1543081) in space group I-4c2, lies 24 meV per atom below the crystal."]}, "run_times": {"this_property": ["r²SCAN single point with independent-particle optics (12 atoms, 224 k-points, 112-point k-mesh for the optics, 165 bands, k·p interpolation between the k-points): 3.4 min on 4 vCPUs (Intel Xeon)."]}}